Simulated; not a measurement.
{"formula": "Pt2SeS", "space_group": "P-4m2", "property": "Seebeck coefficient against doping and temperature", "of": {"carriers": "holes"}, "method": {"name": "Boltzmann equation at a constant relaxation time, on r²SCAN's bands with spin–orbit coupling", "program": "The DFT code and BoltzTraP2 26.3.1", "known_error": "In our tests on 18 doped crystals with gaps under 1 eV in r²SCAN, it missed 76 measured coefficients by 24 μV/K in the median, and nine in ten by under 100."}, "notes": ["BoltzTraP2 interpolated the bands from 338 k-points that symmetry leaves distinct, and misses further points near the edges by about 1 meV.", "Each mass is that of one parabolic band with as many holes and the same conductivity or Seebeck coefficient. Those are of the holes alone, and count the undoped crystal's own among them.", "The values without an axis are for grains of all orientations side by side.", "While one sign of carrier conducts, the coefficient depends on how the relaxation time changes with energy, and not on its length. The second set of values has scattering in proportion to the density of states, which in doped crystals missed measurements by more, nearly always falling short, and sometimes had the wrong sign.", "Doping only moves the Fermi level in the static crystal's bands, which is crude at 10²¹ per cm³. Phonon drag and polarons are left out, and whether the crystal can be so doped or so heated isn't calculated."], "caution": "Some of these results are doubtful; see the notes after them.", "structure": {"cell": {"a": 3.58, "c": 6.277}, "sites": [["Pt", "2g", 0, 0.5, 0.26], ["Se", "1a", 0, 0, 0], ["S", "1d", 0, 0, 0.5]], "relaxed_in": "r²SCAN", "starting_structure": "a calculated one, made by putting other elements into a structure from the Materials Project or the Crystallography Open Database and relaxing it with the learned potential PET-OMat"}, "values": {"net_doping_per_cm3": [1e+18, 1e+19, 1e+20, 1e+21], "seebeck_coefficient_microvolt_per_K": {"300 K": [530, 338, 195, 103], "600 K": [224, 495, 330, 168], "900 K": [13, 160, 376, 212]}, "seebeck_coefficient_with_scattering_by_density_of_states_microvolt_per_K": {"300 K": [421, 227, 64, 49], "600 K": [-112, 314, 182, 83], "900 K": [-238, -170, 202, 123]}, "seebeck_coefficient_by_axis_microvolt_per_K": {"a": {"300 K": [519, 327, 181, 96], "600 K": [298, 486, 317, 162], "900 K": [75, 214, 372, 208]}, "c": {"300 K": [656, 464, 302, 125], "600 K": [16, 532, 385, 186], "900 K": [-114, 31, 388, 224]}}, "conductivity_over_relaxation_time_1e18_per_ohm_m_s": {"300 K": [0.035, 0.35, 3.0, 27], "600 K": [0.081, 0.29, 2.7, 26], "900 K": [0.71, 0.73, 2.6, 24]}, "conductivity_over_relaxation_time_by_axis_1e18_per_ohm_m_s": {"a": {"300 K": [0.049, 0.48, 4.0, 31], "600 K": [0.09, 0.35, 3.3, 29], "900 K": [0.72, 0.78, 3.0, 27]}, "c": {"300 K": [0.0083, 0.085, 1.1, 20], "600 K": [0.063, 0.16, 1.6, 19], "900 K": [0.7, 0.65, 1.8, 18]}}, "undoped_seebeck_coefficient_microvolt_per_K": {"300 K": 90, "600 K": 26, "900 K": -4}, "undoped_seebeck_coefficient_with_scattering_by_density_of_states_microvolt_per_K": {"300 K": -41, "600 K": -252, "900 K": -244}, "undoped_seebeck_coefficient_by_axis_microvolt_per_K": {"a": {"300 K": 288, "600 K": 116, "900 K": 58}, "c": {"300 K": -582, "600 K": -183, "900 K": -129}}, "undoped_conductivity_over_relaxation_time_1e18_per_ohm_m_s": {"300 K": 0.00029, "600 K": 0.077, "900 K": 0.72}, "undoped_conductivity_over_relaxation_time_by_axis_1e18_per_ohm_m_s": {"a": {"300 K": 0.00033, "600 K": 0.081, "900 K": 0.72}, "c": {"300 K": 0.0002, "600 K": 0.07, "900 K": 0.71}}, "undoped_carriers_of_each_sign_per_cm3": {"300 K": 4300000000000000.0, "600 K": 1.3e+18, "900 K": 1.2e+19}, "fermi_level_below_the_valence_band_top_eV": {"300 K": [-0.09, -0.03, 0.05, 0.16], "600 K": [-0.23, -0.14, -0.02, 0.13], "900 K": [-0.27, -0.24, -0.11, 0.09]}, "conductivity_mass_in_electron_masses": {"300 K": [0.79, 0.81, 0.93, 1.0], "600 K": [1.0, 1.0, 1.0, 1.1], "900 K": [1.1, 1.1, 1.1, 1.2]}, "seebeck_mass_in_electron_masses": {"300 K": [1.3, 1.4, 2.0, 3.7], "600 K": [2.8, 2.8, 3.0, 3.6], "900 K": [3.3, 3.3, 3.4, 3.5]}, "highest_power_factor_over_relaxation_time_1e10_W_per_m_K2_s": {"300 K": 29, "600 K": 72, "900 K": 110}, "doping_at_that_power_factor_per_cm3": {"300 K": 9e+20, "600 K": 1e+21, "900 K": 1e+21}, "seebeck_coefficient_at_that_power_factor_microvolt_per_K": {"300 K": 110, "600 K": 168, "900 K": 212}, "gap_of_these_bands_eV": 0.45}, "ground_state": {"method": "r²SCAN", "program": "dft", "energy_above_hull_meV_per_atom": 23, "magnetic_order": "none"}, "notes_on_the_results": {"notes": ["The undoped crystal's own electrons and holes change the coefficient by 10 μV/K or more up to 10¹⁹ per cm³ at 600 K and up to 10²⁰ at 900 K, and the second set's often at heavier doping and lower temperature too. Those values hang on the gap, and on giving electrons and holes the same relaxation time. r²SCAN usually makes a gap too narrow. HSE06 gives these bands a gap of 1.38 eV.", "The bands have a gap of 0.45 eV, against a gap of 0.53 eV without spin–orbit coupling.", "Within 0.3 eV of their top, the valence bands have maxima at M (one valley), at a point near k = (0.08, 0.08, 0.5) (4 valleys, in one spin–orbit branch, 0.13 eV lower), at a point near k = (0.1, 0, 0.5) (4 valleys, in one spin–orbit branch, 0.22 eV lower), at M (one valley, 0.25 eV lower) and further off at other points. Here k is in the reciprocal axes of the conventional cell. Valleys with a barrier of under 15 meV between them count as one. Where the coupling parts the spins, a valley that is named for a point may lie beside it.", "The undoped values hang on the gap, and the coefficient above all on the assumption that electrons and holes have the same relaxation time. At 300 and 600 K the two sets disagree even in its sign, so the bands alone don't settle it. At 300 K they hold only for a perfect crystal, since a real one's defects can outnumber so few carriers.", "The highest power factor is sought among the dopings of 10¹⁷ to 10²¹ per cm³ that give the coefficient the carriers' own sign, and leave the Fermi level within 0.5 eV of the gap. At 600 and 900 K it is still rising at one of those limits.", "The remaining notes are on the crystal's structure and ground state.", "At its size, the gap in r²SCAN is typically 20 to 40% too narrow, by our tests, and can be under half the real one."]}, "run_times": {"this_property": ["r²SCAN+SOC single point with band energies (4 atoms, 216 k-points, bands at 60 k-points): 38 s on 4 vCPUs (Intel Xeon).", "r²SCAN+SOC single point with band energies, 2 runs (4 atoms, 216 k-points): 14 s (bands at 168 k-points) and 19 s (bands at 138 k-points) on 16 vCPUs (Intel Xeon).", "BoltzTraP2, band interpolation and Boltzmann transport (4 atoms, 12 bands, 338 irreducible k-points): 7 s on 4 vCPUs (Intel Xeon).", "BoltzTraP2, band interpolation and search for valleys (4 atoms, 12 bands, 338 irreducible k-points): 4 s on 4 vCPUs (Intel Xeon).", "Together these used 12 vCPU-minutes."]}}